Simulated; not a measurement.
{"step": "SiClF3* → SiF3* + Cl*", "face": "hexagonal MoSi₂(10-11)", "about": "Part of a network of reactions for the thermal atomic layer deposition of MoSi2 on itself. The slab was cut from the crystal at rev-vdW-DF2's lattice (a = 4.612, c = 6.600 Å), and is 6.8 Å thick, with its lowest 45% of atoms held and Si outermost. In rev-vdW-DF2 it had the lowest surface energy, by only 0.7%, of 24 endings of 6 low-index faces that aren't polar, each in its smallest cell, at chemical potentials midway between those of the film's equilibria with its two neighbouring solids. In rev-vdW-DF2's tests of this slab with Cl, CO and an adatom, a finer k-mesh than the energies' moved an energy of adsorption by up to 0.02 eV (1.5%), a wider cell (where the site was the same) by 0.02 eV (1.3%), and more held layers by 0.03 eV (2.0%), where the percentages are of those energies' mean size. The solid MoSi2 of a cycle's reactions is the usual form, against which this one's static energy is +0.028 eV an atom in rev-vdW-DF2. The film is taken to be this form of the crystal, though it may grow in another, or be amorphous.", "method": "Plane-wave PAW DFT in our DFT code. rev-vdW-DF2 made the structures and vibrations, from starts that learned potentials proposed, and r²SCAN+rVV10, optB88-vdW and RPBE are single points on those structures. optB88-vdW is close kin to rev-vdW-DF2, so their agreement shows little, and RPBE has no dispersion, so it binds large fragments too weakly. A star marks what is adsorbed. Each fragment is alone in its cell on a clean face, where a film that grows is crowded and rough. Energies are electronic, with no zero-point energy unless they say so. The slab is Mo18Si42, with its lowest 27 atoms held, in a cell of 1.07 nm² by 25 Å, with a dipole correction. Its k-mesh is 2×2 shifted for structures and 3×3 for energies, which are extrapolated from a Gaussian smearing of 0.2 eV. Each energy had a search for lower electronic states. rev-vdW-DF2's also tested for a magnet, and the other methods have spin only where it found one. Wavenumbers are with the slab held still, so by the reduced mass the stretch of a bond to one of its atoms is too low, by up to about half where that atom is much the lighter. Reactants and products are each at their lowest found, and apart, from runs that aren't among those timed here. For a metal complex that any cycle doses, a whole silane, H2, O2, O3 and N2O, that is only among the forms in which it lands from the gas. Free molecules and solids were relaxed in rev-vdW-DF2 too, in cells and meshes of their own, and each method has one cutoff for them and the slab. Atoms count as bonded within 1.22 times the sum of their covalent radii plus 0.1 Å, and hollows of different stacking aren't told apart.", "search": "The learned potential PET-MAD began 18 scans and 40 guesses with the bonds half made, and refined the lowest, which it also tried at 24 other places. Another learned potential climbed from 32 copies of the lowest tops. DFT tried 3 of the lowest paths, and a lower one may exist. Moves between sites and conformers are taken to be faster than the step. One calculator jumped between all these structures, which is the likely cause of any warning on its trajectory's energy.", "known_errors": ["Against 15 barriers of small molecules on Ru, Rh, Ir and NiAl, derived from measurements (three are those of functionals that match molecular beams, one of them RPBE), the mean absolute error was 0.41 eV (46% of the mean size) in rev-vdW-DF2, 0.50 (55%) in r²SCAN+rVV10, 0.35 (39%) in optB88-vdW and 0.16 (18%) in RPBE. On average rev-vdW-DF2 put the 7 from the gas 0.56 eV (77%) too low, the 5 splittings on the surface 0.29 eV (31%) too low and the 3 recombinations 0.28 eV (22%) too high. In rev-vdW-DF2, 29 differences between them of over 0.2 eV (0.87 on average) were 58% off, and 86% had the right sign. So rev-vdW-DF2 missed our pass mark (0.2 eV and 25%, with differences under 50% off and 85% right in sign). RPBE met it. Trends between faces are barely tested. No measured case had a halogen, a precursor or a large ligand, or was on Mo or a silicide.", "A random 162 steps were searched again on PET-MAD alone, about three times as hard and from another seed. In rev-vdW-DF2 its top was over 0.1 eV lower (about 14% of a typical barrier) in 24, and that much higher in 11. Only 10 of the lower ones were converged saddles that lead to the products, and those were at most 0.5 eV lower.", "As a test of the program alone, VASP made r²SCAN+rVV10 single points on the same structures for 1099 steps of smaller fragments without spin. Its barriers differed from our DFT code's by a mean 0.004 eV (0.6% of their mean size), and by at most 0.03."], "outcome": "The top is a saddle that was converged on DFT's forces, with a negative curvature along its mode. DFT relaxations from its two sides gave the structures before and after it. Those could stop at 0.05 eV/Å, so either may be a shelf and no true minimum.", "top_above_the_reactants_eV": {"rev-vdW-DF2": 0.71, "r²SCAN+rVV10": 0.8, "optB88-vdW": 0.76, "RPBE": 0.97, "range": "0.26 eV, 32% of their mean size (0.09 eV without RPBE)"}, "top_above_the_free_molecule_eV": {"rev-vdW-DF2": 0.43, "r²SCAN+rVV10": 0.49, "optB88-vdW": 0.39, "RPBE": 1.09, "range": "0.70 eV, 117% of their mean size (0.10 eV without RPBE)", "signs": "agree"}, "reaction_energy_eV": {"rev-vdW-DF2": -0.83, "r²SCAN+rVV10": -0.92, "optB88-vdW": -0.76, "RPBE": -0.26, "range": "0.66 eV, 95% of their mean size (0.16 eV without RPBE)", "signs": "agree"}, "rates": {"about": "By transition-state theory, at kT/h over the highest in free energy of the top and the two sides, with no tunnelling, diffusion or count of equivalent paths. Where two fragments meet, a constant is per site, and is to be multiplied by both coverages. The adsorbate's atoms vibrate harmonically on a rigid slab, with imaginary modes and those under 50 cm⁻¹ raised to that, which understates the entropy of what is loosely bound.", "°C": [200, 300, 400], "forward": {"rev-vdW-DF2_zero_point_change_to_the_top_eV": -0.03, "rev-vdW-DF2_prefactor_over_the_top_at_300_°C_per_s": "8.3e+11", "log10_rate_constant_per_s": {"rev-vdW-DF2": [4.6, 5.9, 6.8], "r²SCAN+rVV10": [3.7, 5.1, 6.2], "optB88-vdW": [4.1, 5.5, 6.5], "RPBE": [1.9, 3.7, 4.9], "range": [2.7, 2.2, 1.9], "range_without_RPBE": [0.9, 0.8, 0.6]}}, "backward": {"rev-vdW-DF2_zero_point_change_to_the_top_eV": 0.0, "rev-vdW-DF2_prefactor_over_the_top_at_300_°C_per_s": "8.0e+12", "log10_rate_constant_per_s": {"rev-vdW-DF2": [-3.6, -0.7, 1.3], "r²SCAN+rVV10": [-5.4, -2.2, 0.1], "optB88-vdW": [-3.2, -0.4, 1.6], "RPBE": [-0.2, 2.1, 3.7], "range": [5.2, 4.3, 3.6], "range_without_RPBE": [2.2, 1.8, 1.5]}}, "from_the_gas": {"about": "Of an ideal gas that is trapped at every collision, and then either leaves or takes this step, on 15 sites a nm².", "collisions_per_site_and_s_at_10_Pa": [7400.0, 6700.0, 6200.0], "log10_chance_per_collision": {"rev-vdW-DF2": [-8.6, -7.6, -6.9], "r²SCAN+rVV10": [-9.3, -8.2, -7.4], "optB88-vdW": [-8.2, -7.3, -6.6], "RPBE": [-15.6, -13.4, -11.9], "range": [7.4, 6.1, 5.3], "range_without_RPBE": [1.1, 0.9, 0.8]}}}, "in_rev-vdW-DF2": {"apart": {"SiClF3*": "no bond to the slab", "Cl*": "Cl to 1 Mo and 1 Si", "SiF3*": "Si to 1 Mo"}, "along_the_path": {"before": {"eV_against_the_top_on_the_structures_mesh": -0.71, "parting_Si2–Cl5_Å": 2.01, "bonded": "no bond to the slab"}, "top": {"eV_against_the_top_on_the_structures_mesh": 0.0, "parting_Si2–Cl5_Å": 2.26, "bonded": "Si to 1 Si; Cl to 1 Si"}, "after": {"eV_against_the_top_on_the_structures_mesh": -1.01, "parting_Si2–Cl5_Å": 3.55, "bonded": "Si to 1 Si; Cl to 1 Si"}}, "at_the_top": {"bonds_to_the_slab_Å": {"Si2–Si(s)": [2.6], "Cl5–Si(s)": [2.49]}, "own_bonds_Å": {"F1–Si2": 1.61, "Si2–F3": 1.6, "Si2–F4": 1.61, "Si2–Cl5": 2.26}, "bader_charge_e": -0.32, "bader_charges_e": {"F1": -0.83, "Si2": 2.88, "F3": -0.86, "F4": -0.85, "Cl5": -0.66}, "work_function_eV": {"clean": 5.07, "with_it": 5.77}, "largest_move_of_a_slab_atom_Å": 0.16, "wavenumbers_cm-1": "88i 23 39 52 71 111 175 199 262 298 360 415 745 834 900", "structure_Å": "F1 0.00 0.00 4.05; Si2 0.22 -0.47 2.53; F3 1.82 -0.62 2.55; F4 -0.67 -1.81 2.59; Cl5 -0.65 1.52 1.93; Si(s) 0.22 -0.86 -0.04; Si(s) -0.92 1.50 -0.54"}}, "notes": ["SiClF3* is taken as it lands from the gas, with no full bond from its Si to the slab. A form with one may be much lower, and may be the one in which it lands on another face.", "In RPBE the reactant lies above the free molecule at this structure, so that method's rates here mean little."], "run_times": ["a search for a fragment's poses with the learned potential PET-MAD (65 atoms): 476 s on 16 vCPUs (AMD EPYC).", "a search for a step's saddles with the learned potential PET-MAD (65 atoms): 1,226 s on 16 vCPUs (Intel Xeon).", "rev-vdW-DF2 search for a saddle and its ends in our DFT code, with the learned potential PET-MAD choosing the steps, 2 runs (65 atoms): 314 to 423 s each on 16 vCPUs (AMD EPYC).", "rev-vdW-DF2 relaxation of a slab in our DFT code (60 atoms): 35 s on 16 vCPUs (Intel Xeon).", "rev-vdW-DF2 single point on a slab in our DFT code, with a search for lower electronic states, 3 runs (60 to 65 atoms): 21 to 289 s each on 16 vCPUs (AMD EPYC, Intel Xeon).", "r²SCAN+rVV10 single point on a slab in our DFT code, with a search for lower electronic states, 2 runs (60 to 65 atoms): 94 to 145 s each on 16 vCPUs (AMD EPYC, Intel Xeon).", "optB88-vdW single point on a slab in our DFT code, with a search for lower electronic states, 2 runs (60 to 65 atoms): 38 to 70 s each on 16 vCPUs (AMD EPYC, Intel Xeon).", "RPBE single point on a slab in our DFT code, with a search for lower electronic states, 2 runs (60 to 65 atoms): 18 to 33 s each on 16 vCPUs (AMD EPYC, Intel Xeon).", "searches for saddles and their ends with a learned potential, and not DFT (65 atoms): 27 s on one shared H100.", "rev-vdW-DF2 force constants of an adsorbate by finite differences in our DFT code (65 atoms): 425 s on 16 vCPUs (AMD EPYC)."]}